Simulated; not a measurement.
{"formula": "Y3Mg3IrPd2", "space_group": "P-62m", "property": "surface energy and work function", "of": {"face": "(1 1 -2 0)", "terminations": ["half a plane of Mg, with 2 Mg at 1.02 Å beneath it as cut", "half a plane of Mg, with 2 Y at 0.28 Å beneath it as cut"]}, "method": {"name": "r²SCAN on a slab", "program": "dft", "known_error": "In our r²SCAN tests, work functions were 0.2 eV too low on average and up to 0.7 (37 faces of 16 crystals), and five elements' mean surface energies within 21% of measurement; compounds' are untested."}, "notes": ["The surface stress is rough: in our test on one face of a metal, it went from 0.8 to 1.9 N/m with the mesh and the thickness.", "The cut leaves half of one plane on each side, and a face that ends in a whole plane can have very different values.", "The cut breaks 21.0 Y–Mg (3.30 to 3.33 Å), 7.6 Y–Pd (3.04 Å), 5.7 Mg–Pd (2.84 Å), 1.9 Mg–Ir (2.72 Å), 1.9 Mg–Mg (3.05 Å) and 1.9 Y–Ir (2.95 Å) bonds per nm², for the two new faces together.", "The slab's two sides differ, so its energy and stress are their means, and any pair of numbers is in the order of the terminations.", "The slab is bare and stoichiometric. A learned potential (PET-OMat) chose its cut and starting positions, from which r²SCAN relaxed it, with its middle held. A reconstruction may have been missed, and no other thickness was tried.", "The values leave out spin–orbit coupling."], "structure": {"cell": {"a": 7.324, "c": 4.136}, "sites": [["Y", "3f", 0.4032, 0, 0], ["Mg", "3g", 0.7597, 0, 0.5], ["Ir", "1a", 0, 0, 0], ["Pd", "2d", "1/3", "2/3", 0.5]], "relaxed_in": "r²SCAN", "starting_structure": "a calculated one from the Open Quantum Materials Database", "slab": {"atoms": 54, "thickness_A": 11.0, "surface_cell": {"a": 4.14, "b": 25.37, "gamma": 90.0}}}, "values": {"mean_surface_energy_J_per_m2": 1.14, "work_function_eV": [3.42, 2.93], "mean_tensile_surface_stress_averaged_over_directions_N_per_m": 1.5, "outer_atoms_move_out_from_slab_middle_A": [{"Mg": -0.14}, {"Mg": 0.02}]}, "ground_state": {"method": "r²SCAN", "program": "dft", "energy_above_hull_meV_per_atom": 10, "magnetic_order": "none"}, "notes_on_the_results": {"notes": ["Another cut of this face gives 1.08 J/m², as the mean of its two sides."]}, "run_times": {"this_property": ["The learned potential PET-OMat, first guess at the structure, which DFT may not use (9 atoms): 8 s on 4 vCPUs (Intel Xeon).", "The learned potential PET-OMat, screening and relaxations of candidate slabs, 3 runs (at most 112 atoms): from 24 s (1 face) to 3.3 min (11 faces) on 16 vCPUs, summing to 4.2 min.", "r²SCAN relaxation in a fixed cell, 4 runs (cell with vacuum, 4 steps): from 23 s (27 atoms, 25 k-points) to 2.0 min (54 atoms, 18 k-points) on 16 vCPUs, summing to 3.9 min.", "r²SCAN single point, 5 runs: from 33 s (27 atoms, 64 k-points, cell with vacuum) to 1.9 min (54 atoms, 42 k-points, cell with vacuum) on 16 vCPUs, summing to 4.7 min.", "r²SCAN single point, 3 runs (9 atoms): from 27 s (1,024 k-points) to 1.9 min (1,260 k-points) on 4 vCPUs (AMD EPYC), summing to 4.2 min.", "Together these used 3.7 vCPU-hours.", "These runs were for 4 cuts of its faces together."]}}